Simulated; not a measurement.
{"material": "amorphous Mg₅₀Zr₅₀ oxide", "nominal_atomic_percent": {"Mg": 20.0, "O": 60.0, "Zr": 20.0}, "how_its_cells_were_made": "The learned potential PET-MAD-S 1.6 cooled 6 melts of about 100 atoms (starting temperature 3500 to 3900 K) at 79 to 710 K/ps, with its pressure corrected to DFT's, to 45% of their starting temperature, and then to 300 K in a few ps. VASP, in r²SCAN+rVV10 without spin, then relaxed each glass's atoms and volume at 0 K. Springs kept the hot anions from pairing. So fast a quench leaves more disorder than a real glass has, and the composition may really crystallise or unmix.", "cell": "Number 6 of 6. One cell's values scatter about the glass's.", "atoms_in_the_cell": {"Mg": 20, "O": 60, "Zr": 20}, "structure": {"method": "A learned potential's quench, last relaxed in r²SCAN+rVV10 by our DFT code.", "cubic_cell_side_angstrom": 10.584, "positions_angstrom": {"Mg": [[9.54, 4.1, 3.07], [1.08, 2.58, 9.27], [2.33, 7.99, 9.9], [5.91, 4.84, 7.38], [1.11, 5.47, 4.9], [6.47, 5.97, 4.39], [1.08, 10.5, 8.75], [3.59, 9.56, 7.52], [8.99, 5.9, 6.05], [8.55, 0.21, 6.71], [7.89, 8.79, 4.57], [0.35, 10.35, 1.12], [8.22, 7.92, 1.1], [7.0, 5.44, 10.18], [5.95, 9.79, 9.95], [3.7, 4.41, 10.05], [9.6, 7.57, 9.28], [4.87, 7.06, 9.92], [4.24, 4.08, 5.11], [9.69, 0.83, 4.19]], "O": [[10.37, 5.88, 2.32], [9.57, 9.66, 5.24], [2.11, 4.85, 0.94], [7.36, 0.43, 0.23], [5.83, 4.08, 3.81], [5.07, 5.38, 0.61], [2.51, 3.79, 8.58], [3.19, 6.27, 9.11], [3.58, 2.66, 0.91], [0.05, 4.46, 6.46], [8.71, 6.3, 0.05], [10.52, 3.41, 1.34], [4.87, 5.83, 5.79], [6.3, 6.41, 8.55], [8.0, 1.49, 8.4], [1.1, 9.16, 2.52], [0.76, 3.72, 3.95], [5.52, 3.06, 6.32], [2.81, 3.12, 6.07], [4.76, 8.73, 8.83], [3.4, 4.05, 3.18], [10.53, 1.01, 10.08], [10.56, 4.25, 9.14], [5.21, 3.6, 8.91], [8.55, 2.39, 3.34], [7.89, 3.79, 9.59], [7.51, 9.15, 8.65], [10.12, 6.93, 7.54], [10.4, 6.96, 5.03], [7.81, 4.37, 6.84], [6.61, 9.71, 3.2], [0.24, 1.99, 7.61], [5.05, 1.02, 9.28], [0.77, 6.74, 9.87], [1.79, 1.07, 1.84], [8.61, 7.87, 2.97], [6.89, 10.01, 5.99], [0.97, 1.05, 4.63], [6.43, 2.49, 1.31], [2.56, 1.22, 8.85], [1.97, 9.82, 10.48], [1.82, 8.85, 7.93], [2.27, 6.56, 3.57], [8.93, 2.0, 5.87], [3.8, 1.27, 3.67], [9.32, 0.13, 2.36], [4.07, 0.6, 6.52], [3.99, 9.27, 3.8], [6.35, 8.09, 0.59], [7.39, 7.24, 5.78], [4.76, 10.36, 1.09], [5.0, 6.89, 3.31], [6.29, 1.53, 3.98], [3.6, 7.67, 1.0], [8.25, 4.89, 4.36], [2.19, 6.35, 6.33], [1.91, 8.92, 5.18], [4.7, 8.63, 6.16], [9.96, 9.85, 7.89], [9.58, 8.98, 0.13]], "Zr": [[1.53, 5.62, 8.14], [7.54, 0.87, 2.3], [10.54, 7.65, 3.21], [3.55, 7.34, 5.06], [6.35, 8.12, 7.36], [4.0, 2.34, 7.68], [10.49, 5.26, 0.4], [5.22, 0.0, 4.97], [5.16, 8.65, 2.11], [3.28, 0.71, 0.15], [2.22, 10.39, 3.66], [4.91, 2.68, 2.67], [0.91, 2.67, 5.85], [9.11, 3.27, 7.91], [3.56, 5.91, 2.02], [6.58, 2.27, 9.85], [0.34, 8.52, 6.48], [1.74, 3.11, 2.18], [7.39, 3.15, 5.01], [8.93, 10.51, 9.57]]}}, "density": {"method": "The volume that VASP's r²SCAN+rVV10 gave after the learned potential's quench.", "known_error": "It was 4% from the measured density (root mean square) in 45 oxide glasses and dense films.", "g_per_cm3": 4.58}, "thermal_conductivity": {"method": "Calculated by the harmonic theory of Allen and Feldman, in r²SCAN+rVV10 without spin, by our plane-wave PAW DFT code. That relaxed the cell's atoms again at its volume, to 0.003 eV/Å, and found its force constants by perturbation theory, at 500 eV and Γ. They were interpolated to 4×4×4 wavevectors, with the long-ranged forces of the Born charges. A mode's diffusivity sums its couplings to the others by the heat flux, and we gave that sum's delta function a Gaussian's standard deviation of 1.2 meV, which is four spacings of the lower half of the modes. The modes have Bose–Einstein statistics, and the structure is frozen at every temperature. Anharmonicity, the long free paths of sound waves, any electrons' heat and a film's interfaces are left out.", "known_error": "It usually reads low, and it failed its check on films. For about 55 bulk oxide glasses at room temperature, it gave a median 0.8 of the measured value, and 0.65 to 1.1 for eight in ten. About a quarter of those were measured as diffusivities, which we multiplied by our own heat capacities. For 19 oxide and nitride films the median was 0.8 too, but that range was 0.5 to 1.6, and it predicted the changes between one laboratory's films no better than assuming none. In–Zn and In–Ga–Zn oxides read 0.45 to 0.75, and no oxide of Hf or Zr could be checked. Other temperatures are nearly unchecked, and the cold values can be much lower still, as Si₃N₄'s was at 100 K.", "at_300_k_w_per_m_k": 1.13, "along_x_y_and_z_at_300_k_w_per_m_k": [1.1, 1.16, 1.13], "by_temperature_w_per_m_k": {"100 K": 0.51, "150 K": 0.756, "200 K": 0.93, "250 K": 1.05, "300 K": 1.13, "400 K": 1.22, "500 K": 1.28, "600 K": 1.31}}, "dielectric_response": {"method": "Perturbation theory in r²SCAN+rVV10 by our DFT code, on a shifted 2×2×2 mesh, with the ions' part from the harmonic modes at Γ. One soft mode can dominate that part in a cell.", "known_error": "These weren't themselves checked against measurements. In 356 oxide cells both constants were a median 2% above those of a method in VASP, whose static constant erred by about 25% against measured oxides. That one was 1.6 to 1.8 times too high for five of nine films with much La or Zr, and only 0.4 to 0.6 of the four highest measured constants, those of Nb₂O₅, SrTa₂O₆, LaLuO₃ and a bismuth borate.", "electronic_dielectric_constant": 3.96, "static_dielectric_constant": 16.9, "mean_born_charges_e": {"Mg": 2.1, "O": -2.32, "Zr": 4.88}}, "notes_on_the_results": {"remarks": ["2 of the 6 melts showed Bragg peaks at first, and ended amorphous only when cooled again, faster."]}, "run_times": ["r²SCAN+rVV10 relaxation, perturbation theory with a field and Allen–Feldman sums in our DFT code (100 atoms): 463 s on 16 vCPUs (AMD EPYC)."]}